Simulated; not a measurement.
{"formula": "BiBS3O12", "space_group": "C2/c", "property": "electric field gradients and quadrupole couplings", "method": {"name": "r²SCAN", "program": "dft", "known_error": "In our tests on 74 crystals, 83 quadrupole couplings of various elements lay typically 10% from the measured ones, and within 25% four times in five, though small ones can be far off."}, "notes": ["The gradients are for atoms at rest. Vzz is the tensor's principal value of largest size. A coupling is the size of eQVzz/h, for the isotope's tabulated quadrupole moment Q (Stone, IAEA, INDC(NDS)-0833, 2021, and for Bi arXiv:2503.19488). A site's number counts its element's sites in the structure's order. The gradients are calculated with harder PAW data than usual, which can change the gradients at elements other than Bi by about a tenth.", "Spin–orbit coupling is left out, which can move the gradients at and beside Bi. In our tests it moved some heavy elements' by next to nothing, and Bi's in Bi₂Se₃ by over half.", "The remaining notes are on the crystal's structure and ground state.", "With spin–orbit coupling a gap in r²SCAN is usually too narrow, so it needn't be nearer the real one than the gap without."], "caution": "The crystal's structure or ground state is in some doubt; see the notes after the results.", "structure": {"cell": {"a": 13.614, "b": 11.55, "c": 11.179, "beta": 93.21}, "sites": [["Bi", "8f", 0.1842, 0.0541, 0.1556], ["B", "8f", 0.0001, 0.3313, 0.5311], ["S", "8f", 0.0735, 0.1498, 0.422], ["S", "8f", 0.1266, 0.4854, 0.0778], ["S", "8f", 0.1387, 0.2008, 0.8594], ["O", "8f", 0.025, 0.1325, 0.1337], ["O", "8f", 0.037, 0.2534, 0.88], ["O", "8f", 0.041, 0.4323, 0.5977], ["O", "8f", 0.0776, 0.3672, 0.0599], ["O", "8f", 0.0786, 0.275, 0.4692], ["O", "8f", 0.0936, 0.0721, 0.5223], ["O", "8f", 0.117, 0.1079, 0.7746], ["O", "8f", 0.1506, 0.1468, 0.3367], ["O", "8f", 0.176, 0.4816, 0.4721], ["O", "8f", 0.1842, 0.4765, 0.1887], ["O", "8f", 0.1819, 0.1602, 0.9744], ["O", "8f", 0.1987, 0.2918, 0.8093]], "relaxed_in": "r²SCAN", "starting_structure": "a calculated one from the Open Quantum Materials Database"}, "values": {"sites": {"Bi": {"Vzz_1e21_V_per_m2": -8.84, "asymmetry": 0.78, "Vzz_axis": "at 90° to its shortest bond (to O)", "isotope": "209Bi", "quadrupole_coupling_size_MHz": 90.2, "highest_NQR_line_MHz": 14.3}, "B": {"Vzz_1e21_V_per_m2": 0.41, "asymmetry": 0.42, "isotope": "11B", "quadrupole_coupling_size_MHz": 0.403, "highest_NQR_line_MHz": 0.207}, "S1": {"Vzz_1e21_V_per_m2": 4.17, "asymmetry": 0.21, "isotope": "33S", "quadrupole_coupling_size_MHz": 7.0, "highest_NQR_line_MHz": 3.53}, "S2": {"Vzz_1e21_V_per_m2": -5.82, "asymmetry": 0.69, "isotope": "33S", "quadrupole_coupling_size_MHz": 9.77, "highest_NQR_line_MHz": 5.26}, "S3": {"Vzz_1e21_V_per_m2": 5.15, "asymmetry": 0.29, "isotope": "33S", "quadrupole_coupling_size_MHz": 8.65, "highest_NQR_line_MHz": 4.38}, "O1": {"Vzz_1e21_V_per_m2": 14.9, "asymmetry": 0.08, "isotope": "17O", "quadrupole_coupling_size_MHz": 9.21, "highest_NQR_line_MHz": 2.76}, "O2": {"Vzz_1e21_V_per_m2": 16.5, "asymmetry": 0.33, "isotope": "17O", "quadrupole_coupling_size_MHz": 10.2, "highest_NQR_line_MHz": 3.0}, "O3": {"Vzz_1e21_V_per_m2": 16.3, "asymmetry": 0.32, "isotope": "17O", "quadrupole_coupling_size_MHz": 10.1, "highest_NQR_line_MHz": 2.98}, "O4": {"Vzz_1e21_V_per_m2": 16.1, "asymmetry": 0.37, "isotope": "17O", "quadrupole_coupling_size_MHz": 9.96, "highest_NQR_line_MHz": 2.91}, "O5": {"Vzz_1e21_V_per_m2": 15.9, "asymmetry": 0.47, "isotope": "17O", "quadrupole_coupling_size_MHz": 9.82, "highest_NQR_line_MHz": 2.83}, "O6": {"Vzz_1e21_V_per_m2": 14.2, "asymmetry": 0.01, "isotope": "17O", "quadrupole_coupling_size_MHz": 8.78, "highest_NQR_line_MHz": 2.63}, "O7": {"Vzz_1e21_V_per_m2": 14.2, "asymmetry": 0.12, "isotope": "17O", "quadrupole_coupling_size_MHz": 8.76, "highest_NQR_line_MHz": 2.62}, "O8": {"Vzz_1e21_V_per_m2": 14.0, "asymmetry": 0.23, "isotope": "17O", "quadrupole_coupling_size_MHz": 8.66, "highest_NQR_line_MHz": 2.57}, "O9": {"Vzz_1e21_V_per_m2": 13.4, "asymmetry": 0.05, "isotope": "17O", "quadrupole_coupling_size_MHz": 8.29, "highest_NQR_line_MHz": 2.49}, "O10": {"Vzz_1e21_V_per_m2": 13.6, "asymmetry": 0.07, "isotope": "17O", "quadrupole_coupling_size_MHz": 8.44, "highest_NQR_line_MHz": 2.53}, "O11": {"Vzz_1e21_V_per_m2": 14.6, "asymmetry": 0.1, "isotope": "17O", "quadrupole_coupling_size_MHz": 9.06, "highest_NQR_line_MHz": 2.71}, "O12": {"Vzz_1e21_V_per_m2": 14.2, "asymmetry": 0.03, "isotope": "17O", "quadrupole_coupling_size_MHz": 8.8, "highest_NQR_line_MHz": 2.64}}}, "ground_state": {"method": "r²SCAN", "program": "dft", "energy_above_hull_meV_per_atom": 0, "magnetic_order": "none"}, "notes_on_the_results": {"notes": ["By Löwdin's projections, Bi's p orbital along the axis of Vzz holds 0.44 electrons, and the two across it 0.41 each on average. These counts move charge from anions to cations, so they compare only between sites with like neighbours, and to about 0.03 electron. In our tests an imbalance of under 0.2 electron followed the gradient poorly.", "The remaining notes are on the crystal's structure and ground state.", "The ground state's band edges weren't searched for again with spin–orbit coupling, so its gap with that may be too wide.", "Without spin–orbit coupling, a wide gap in r²SCAN of an oxide of Bi is typically within about 10% of the measured edge of absorption."]}, "run_times": {"this_property": ["r²SCAN single point with electric field gradients (68 atoms, 50 k-points, 800 eV cutoff): 88 s on 16 vCPUs (AMD EPYC).", "r²SCAN single point (68 atoms, 50 k-points): 49 s on 16 vCPUs (AMD EPYC).", "Together these used 37 vCPU-minutes."]}}